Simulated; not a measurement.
{"material": "amorphous SiO₂/largely crystalline HfO₂ with an oxide layer of 50% Al and 50% Ce, at 10.9×10¹⁴ cations/cm²", "family": "thinner and thicker dipole layers between amorphous silica and largely crystalline hafnia", "design": {"dopant": "Al", "codopant": "Ce", "share": 50, "cations": 12}, "added_cations_1e14_per_cm2": {"Al": 5.44, "Ce": 5.44}, "method": "Learned potentials made this structure. NEP89 quenched the two films, and PET-MAD relaxed them, and then, with every mass set to 25 u, melted the middle of the stack at 5000 K, held it at 3200 K for 4.5 ps, cooled it to 1400 K in 9 ps and then to 100 K, and relaxed it. r²SCAN at 500 eV (PAW, Γ point, dipole correction) then relaxed it for up to 12 steps, towards 0.12 eV/Å. Atoms tagged 0 stayed where the potentials put them, and those tagged 2 moved as one body. The undoped stacks' and crystalline oxides' values were calculated beforehand in the DFT code, with the same PAW files. A threshold shift is the vacuum step of a blank, which is the same stack with a layer of HfO₂, less this stack's. The blank's layer has as many cations as this one. What HSE06 adds to the blank is taken from a blank with eight. No cell was tested for whether bonds still join the silica to the hafnia.", "check_against_measurements": "At this dose the method failed its check. With La, Al and Y, mean shifts from the blank were 0.37 V off, where predicting no shift gives 0.29, though the three came out in the measured order. From the stack with no layer, which wasn't the check's zero, they were 0.20 V off. The measured values were interpolated or scaled from other doses, and the other elements and quantities are unchecked at this one. Measured with Al alone, in other stacks: +40 mV for each 10¹⁴/cm² (Suarez-Segovia et al., IEEE Electron Device Letters), and +0.12 V for 0.56 nm of its oxide (Zheng et al., IEEE Transactions on Electron Devices, 2022). No measured shift was compared for Ce.", "limits": "There is no silicon channel, gate metal or fixed charge, and the layer was put at the interface by hand. The potentials have no explicit long-range electrostatics. PET-MAD's energies favour large dipoles more than r²SCAN's do, so it probably exaggerates differences between layers. The slab's free faces can set its gap. The melt's height is fixed by an assumed volume for each oxide, which the added thickness mostly repeats.", "note": "This is one small glass. Its step scatters from glass to glass by 0.6 to 1.2 V, depending on the layer, so only the mean of many is a prediction. A state's shares are as the DFT code divides it among the atoms, and another division would give other shares.", "zero_of_the_shifts": "The blank only adds HfO₂ to HfO₂, which should shift nothing, yet its vacuum step lies 0.41 ± 0.05 V from that of the stack with no layer, for an unknown cause. So the zero of these shifts is unsure by about that much, and those from the blank were mostly more negative than the measured ones.", "threshold_shift_of_all_cells_V": {"mean": -0.475, "standard_error": 0.065, "cells": 122, "mean_from_the_stack_with_no_layer": -0.058}, "r2SCAN": {"vacuum_step_hafnia_less_silica_eV": -1.803, "slab_gap_eV": 1.177, "highest_filled_state_shares": {"Si": 0.02, "O": 0.94, "Hf": 0.0, "Al": 0.01, "Ce": 0.02}, "lowest_empty_state_shares": {"Si": 0.0, "O": 0.03, "Hf": 0.0, "Al": 0.0, "Ce": 0.97}, "threshold_shift_V": -0.758, "largest_force_left_eV_per_angstrom": 0.12, "dopants": {"Al": {"effective_coordination_number": 4.28, "oxygen_bond_angstrom": 1.814, "share_of_its_oxygens_on_Si": 0.57, "share_of_its_oxygens_on_Hf": 0.29}, "Ce": {"effective_coordination_number": 4.88, "oxygen_bond_angstrom": 2.229, "share_of_its_oxygens_on_Si": 0.3, "share_of_its_oxygens_on_Hf": 0.5}}, "Si_O_Si_bridges": 40, "oxygens_on_one_Si": 17, "O_O_bonds": 0}, "structure_from_the_learned_potentials": {"cell_angstrom": [10.5, 10.5, 30.0], "elements": "Si O O O O O Si Si Si O O Si O O O O Si O Si O O Si Si O O O Si O O Si O O Si Si O Si O Si O O Si Si Si O O O O O Si O O O O O O O O O Si O O O Si O Si O Si O O O Si O Hf Hf Hf O O O O O O O O O O O O Hf Hf Hf O O Hf Hf Hf O Hf Hf O Hf Hf O O O O O Hf O O O Hf Hf O Hf O O O Hf O Hf O O O O O O O O Hf O O O O O O Hf Hf Hf O Hf O O O O O Al O Al O O O Al Ce O O O O O O Al O Al O O Al O O Ce O O O O Ce Ce Ce Ce O", "tags": "111000101110100101011000000101000111100011001001010100101011011010010101222211222112211111121122212121211122111121112212211112222212212122211122111111111111111111111111111111111", "positions_angstrom": [[9.513, 5.991, 11.266], [9.062, 5.255, 9.77], [4.897, 9.688, 10.098], [1.648, 9.165, 5.532], [3.771, 7.743, 5.155], [7.476, 1.032, 5.796], [2.929, 1.699, 16.19], [8.667, 5.42, 8.209], [5.588, 6.656, 12.127], [0.607, 10.043, 13.316], [7.199, 3.401, 10.366], [5.131, 8.196, 5.942], [8.484, 0.928, 13.25], [7.151, 5.95, 8.089], [3.136, 3.356, 7.098], [6.471, 7.078, 10.813], [9.757, 3.975, 6.186], [8.815, 4.789, 12.286], [4.71, 3.02, 7.07], [4.768, 2.765, 11.254], [1.891, 4.4, 9.191], [0.182, 9.459, 6.148], [2.316, 7.725, 5.851], [6.136, 0.165, 7.818], [9.752, 8.157, 5.811], [8.655, 4.036, 7.375], [6.038, 0.501, 6.258], [2.678, 9.629, 11.449], [9.465, 2.635, 5.381], [1.261, 4.303, 10.673], [4.958, 1.707, 6.132], [1.26, 6.576, 5.432], [10.224, 6.617, 5.996], [3.9, 8.712, 10.91], [3.668, 3.478, 13.701], [5.853, 2.585, 10.058], [7.168, 8.385, 16.94], [5.891, 5.716, 7.1], [1.317, 1.88, 8.399], [0.708, 3.971, 6.903], [6.22, 10.21, 9.345], [3.981, 3.872, 12.147], [0.189, 0.71, 8.558], [9.818, 6.382, 7.568], [7.489, 9.246, 12.07], [0.458, 9.828, 7.724], [9.933, 0.17, 5.433], [6.563, 1.083, 10.164], [9.016, 1.282, 6.149], [0.162, 3.124, 10.791], [6.062, 6.858, 5.926], [10.106, 0.608, 10.06], [9.345, 1.273, 7.77], [4.539, 5.926, 7.991], [3.482, 7.587, 9.817], [2.402, 7.455, 7.461], [9.055, 7.514, 10.816], [9.585, 5.311, 5.258], [2.133, 9.518, 12.985], [2.466, 3.947, 11.643], [4.741, 8.423, 7.512], [4.528, 7.914, 12.2], [7.681, 9.981, 13.503], [5.104, 2.772, 8.614], [7.63, 8.225, 10.816], [5.697, 9.625, 5.435], [1.774, 3.389, 7.968], [0.629, 5.688, 11.164], [5.662, 4.224, 6.5], [4.76, 5.275, 11.94], [3.788, 7.325, 8.268], [7.415, 9.142, 9.494], [4.47, 4.58, 24.406], [7.97, 9.833, 24.424], [6.22, 1.916, 23.309], [7.97, 0.801, 23.031], [0.981, 2.339, 19.118], [9.688, 2.211, 21.097], [6.222, 8.538, 24.793], [4.471, 3.327, 22.821], [7.974, 8.582, 22.838], [0.66, 10.342, 19.705], [4.547, 4.629, 18.873], [6.218, 5.728, 24.838], [6.217, 0.482, 24.845], [6.708, 4.992, 17.065], [6.268, 2.159, 21.218], [0.894, 3.602, 20.705], [6.349, 5.726, 18.982], [8.677, 4.647, 16.854], [6.661, 3.838, 14.296], [4.47, 0.8, 23.024], [6.301, 0.79, 19.668], [1.204, 8.717, 20.722], [4.47, 9.834, 24.42], [0.97, 0.801, 23.024], [0.97, 4.582, 24.411], [9.757, 6.254, 19.489], [4.472, 8.58, 22.837], [4.636, 8.62, 20.574], [7.968, 4.58, 24.409], [7.854, 7.158, 19.39], [2.72, 0.484, 24.842], [9.693, 4.833, 21.054], [6.144, 9.916, 21.146], [2.474, 6.637, 17.134], [2.722, 7.17, 23.318], [9.716, 3.288, 24.784], [8.141, 10.134, 19.519], [8.348, 4.682, 18.954], [4.485, 3.458, 20.63], [9.07, 8.404, 16.404], [9.723, 8.541, 24.794], [7.801, 8.598, 20.768], [6.301, 4.616, 20.666], [2.48, 0.842, 17.457], [7.971, 6.056, 23.026], [9.719, 1.919, 23.313], [2.754, 4.598, 20.792], [9.722, 7.171, 23.319], [2.722, 5.729, 24.839], [2.992, 9.855, 20.523], [5.25, 9.77, 18.777], [9.727, 7.755, 21.133], [2.866, 7.423, 21.075], [2.721, 3.289, 24.776], [0.965, 3.328, 22.827], [9.721, 0.484, 24.845], [2.72, 1.917, 23.307], [7.97, 3.328, 22.824], [9.443, 6.486, 17.367], [9.72, 5.729, 24.839], [0.972, 6.053, 23.025], [9.92, 6.753, 13.003], [0.97, 8.579, 22.837], [8.069, 3.486, 20.697], [0.97, 9.835, 24.42], [6.221, 7.171, 23.317], [6.219, 3.286, 24.778], [2.515, 1.002, 19.446], [0.787, 4.915, 19.082], [6.15, 7.368, 21.214], [4.471, 6.053, 23.02], [2.72, 8.541, 24.791], [0.231, 3.329, 13.894], [5.508, 8.564, 17.481], [3.28, 9.926, 14.014], [10.358, 5.184, 13.83], [4.96, 7.308, 18.773], [2.913, 3.364, 16.232], [6.632, 6.493, 13.327], [4.717, 10.172, 14.988], [2.712, 5.986, 19.042], [1.768, 1.668, 15.01], [7.721, 2.163, 19.08], [9.417, 2.747, 16.6], [4.353, 5.837, 15.164], [8.774, 9.045, 14.372], [8.904, 5.24, 14.924], [7.651, 5.121, 13.63], [2.634, 2.152, 21.172], [2.003, 3.566, 14.535], [0.35, 7.955, 15.426], [0.9, 7.503, 19.224], [10.467, 8.292, 13.718], [9.616, 10.315, 16.811], [1.79, 7.93, 13.244], [5.09, 4.042, 15.601], [6.301, 10.176, 14.266], [4.477, 1.848, 19.356], [1.512, 5.308, 14.534], [4.455, 8.831, 16.124], [10.061, 1.392, 14.856], [8.875, 2.164, 10.998], [9.662, 1.107, 18.632], [2.663, 7.233, 15.21], [4.432, 1.293, 15.72]]}, "structure_after_r2SCAN": {"cell_angstrom": [10.5, 10.5, 30.0], "elements": "Si O O O O O Si Si Si O O Si O O O O Si O Si O O Si Si O O O Si O O Si O O Si Si O Si O Si O O Si Si Si O O O O O Si O O O O O O O O O Si O O O Si O Si O Si O O O Si O Hf Hf Hf O O O O O O O O O O O O Hf Hf Hf O O Hf Hf Hf O Hf Hf O Hf Hf O O O O O Hf O O O Hf Hf O Hf O O O Hf O Hf O O O O O O O O Hf O O O O O O Hf Hf Hf O Hf O O O O O Al O Al O O O Al Ce O O O O O O Al O Al O O Al O O Ce O O O O Ce Ce Ce Ce O", "tags": "111000101110100101011000000101000111100011001001010100101011011010010101222211222112211111121122212121211122111121112212211112222212212122211122111111111111111111111111111111111", "positions_angstrom": [[9.622, 6.029, 11.208], [9.118, 5.259, 9.757], [5.057, 9.652, 10.09], [1.648, 9.165, 5.532], [3.771, 7.743, 5.155], [7.476, 1.032, 5.796], [3.122, 1.757, 16.07], [8.667, 5.42, 8.209], [5.733, 6.695, 12.065], [0.759, 10.137, 13.239], [7.258, 3.444, 10.27], [5.131, 8.196, 5.942], [8.644, 1.003, 13.151], [7.151, 5.95, 8.089], [3.136, 3.356, 7.098], [6.606, 7.139, 10.759], [9.757, 3.975, 6.186], [8.959, 4.805, 12.236], [4.71, 3.02, 7.07], [4.886, 2.772, 11.25], [1.954, 4.413, 9.168], [0.182, 9.459, 6.148], [2.316, 7.725, 5.851], [6.136, 0.165, 7.818], [9.752, 8.157, 5.811], [8.655, 4.036, 7.375], [6.038, 0.501, 6.258], [2.839, 9.728, 11.377], [9.465, 2.635, 5.381], [1.373, 4.317, 10.658], [4.958, 1.707, 6.132], [1.26, 6.576, 5.432], [10.224, 6.617, 5.996], [4.016, 8.726, 10.883], [3.836, 3.546, 13.655], [5.916, 2.597, 10.012], [7.414, 8.426, 16.786], [5.891, 5.716, 7.1], [1.317, 1.88, 8.399], [0.708, 3.971, 6.903], [6.338, 10.227, 9.324], [4.122, 3.922, 12.1], [0.189, 0.71, 8.558], [9.818, 6.382, 7.568], [7.659, 9.306, 11.983], [0.458, 9.828, 7.724], [9.933, 0.17, 5.433], [6.654, 1.113, 10.133], [9.016, 1.282, 6.149], [0.282, 3.136, 10.783], [6.062, 6.858, 5.926], [10.112, 0.635, 10.068], [9.345, 1.273, 7.77], [4.539, 5.926, 7.991], [3.522, 7.605, 9.824], [2.402, 7.455, 7.461], [9.197, 7.549, 10.725], [9.585, 5.311, 5.258], [2.276, 9.599, 12.896], [2.599, 3.998, 11.615], [4.741, 8.423, 7.512], [4.65, 7.932, 12.178], [7.856, 10.05, 13.402], [5.104, 2.772, 8.614], [7.779, 8.273, 10.738], [5.697, 9.625, 5.435], [1.774, 3.389, 7.968], [0.733, 5.703, 11.125], [5.662, 4.224, 6.5], [4.899, 5.319, 11.849], [3.788, 7.325, 8.268], [7.567, 9.192, 9.419], [4.803, 4.709, 24.25], [8.303, 9.962, 24.268], [6.553, 2.045, 23.153], [8.303, 0.93, 22.875], [1.31, 2.452, 18.977], [10.008, 2.322, 20.925], [6.555, 8.667, 24.637], [4.804, 3.456, 22.665], [8.307, 8.711, 22.682], [0.978, 10.458, 19.584], [4.874, 4.718, 18.703], [6.551, 5.857, 24.682], [6.55, 0.611, 24.689], [7.015, 5.032, 16.913], [6.591, 2.274, 21.056], [1.221, 3.727, 20.554], [6.66, 5.816, 18.809], [8.988, 4.715, 16.761], [6.797, 3.836, 14.134], [4.803, 0.929, 22.868], [6.62, 0.889, 19.518], [1.532, 8.821, 20.574], [4.803, 9.964, 24.265], [1.303, 0.93, 22.868], [1.303, 4.711, 24.255], [10.08, 6.366, 19.353], [4.806, 8.709, 22.681], [4.959, 8.723, 20.435], [8.302, 4.709, 24.253], [8.175, 7.26, 19.242], [3.053, 0.613, 24.686], [10.008, 4.95, 20.915], [6.469, 10.031, 20.99], [2.715, 6.822, 16.992], [3.055, 7.299, 23.162], [10.05, 3.417, 24.628], [8.473, 10.234, 19.356], [8.666, 4.775, 18.824], [4.81, 3.569, 20.464], [9.318, 8.492, 16.293], [10.056, 8.67, 24.638], [8.127, 8.704, 20.613], [6.62, 4.732, 20.504], [2.691, 0.872, 17.322], [8.304, 6.185, 22.87], [10.052, 2.048, 23.157], [3.083, 4.704, 20.623], [10.055, 7.3, 23.163], [3.055, 5.858, 24.683], [3.318, 9.954, 20.361], [5.574, 9.867, 18.614], [10.052, 7.866, 20.984], [3.193, 7.53, 20.918], [3.054, 3.418, 24.62], [1.299, 3.457, 22.671], [10.054, 0.613, 24.69], [3.053, 2.046, 23.151], [8.303, 3.458, 22.668], [9.724, 6.563, 17.227], [10.053, 5.858, 24.683], [1.305, 6.182, 22.869], [10.031, 6.8, 12.926], [1.304, 8.708, 22.681], [8.382, 3.6, 20.555], [1.303, 9.964, 24.264], [6.554, 7.3, 23.161], [6.552, 3.415, 24.622], [2.839, 1.102, 19.31], [1.095, 5.026, 18.934], [6.479, 7.486, 21.058], [4.805, 6.182, 22.864], [3.053, 8.67, 24.635], [0.396, 3.356, 13.805], [5.767, 8.639, 17.334], [3.423, 9.95, 13.951], [10.509, 5.213, 13.707], [5.258, 7.392, 18.623], [3.085, 3.416, 16.155], [6.781, 6.527, 13.262], [4.894, 10.234, 14.869], [3.034, 6.095, 18.873], [1.98, 1.725, 14.876], [8.045, 2.26, 18.926], [9.726, 2.789, 16.499], [4.539, 5.864, 15.07], [8.957, 9.132, 14.27], [9.07, 5.238, 14.82], [7.788, 5.153, 13.564], [2.969, 2.262, 21.018], [2.175, 3.633, 14.46], [0.541, 8.027, 15.293], [1.21, 7.619, 19.079], [10.629, 8.337, 13.596], [9.882, 10.421, 16.645], [1.907, 8.008, 13.084], [5.296, 4.068, 15.533], [6.476, 10.266, 14.154], [4.796, 1.946, 19.191], [1.656, 5.36, 14.428], [4.69, 8.89, 15.995], [10.28, 1.42, 14.753], [8.938, 2.254, 10.96], [9.988, 1.215, 18.523], [2.898, 7.309, 15.052], [4.625, 1.362, 15.59]]}, "run_times": ["melt and quench of 2 cells with the learned potential PET-MAD, 64 runs (177 atoms): 2,208 to 4,843 s each on 4 vCPUs (AMD EPYC, Intel Xeon).", "r²SCAN relaxation, 127 runs (177 atoms): 506 to 12,526 s each on 16 vCPUs (AMD EPYC, Intel Xeon).", "HSE06 single point, 4 runs (177 atoms): 598 to 713 s each on 16 vCPUs (AMD EPYC).", "r²SCAN relaxation, with no result as it passed its time limit: 21,604 s on 16 vCPUs (AMD EPYC)."]}